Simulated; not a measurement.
{"material": "amorphous SiO₂/largely crystalline HfO₂ with an oxide layer of 75% La and 25% Tl", "family": "dipole layers between amorphous silica and largely crystalline hafnia", "design": {"dopant": "Tl", "codopant": "La", "share": 75}, "added_cations_1e14_per_cm2": {"La": 5.44, "Tl": 1.81}, "method": "Learned potentials made this structure. NEP89 quenched the two films, and PET-MAD relaxed them, and then, with every mass set to 25 u, melted the middle of the stack at 5000 K, held it at 3200 K for 4.5 ps, cooled it to 1400 K in 9 ps and then to 100 K, and relaxed it. r²SCAN at 500 eV (PAW, Γ point, dipole correction) then relaxed it for up to 12 steps, towards 0.12 eV/Å. Atoms tagged 0 stayed where the potentials put them, and those tagged 2 moved as one body. The undoped stacks' and crystalline oxides' values were calculated beforehand in the DFT code, with the same PAW files. A threshold shift is the vacuum step of a blank, which is the same stack with a layer of HfO₂, less this stack's.", "check_against_measurements": "This method missed its check: for six elements, differences between mean shifts were 0.32 V off, where 0.25 was allowed and predicting no change gives 0.44. That supports a large change's direction, and not its size. The other quantities are unchecked. No measured shift was compared for Tl.", "limits": "There is no silicon channel, gate metal or fixed charge, and the layer was put at the interface by hand. The potentials have no explicit long-range electrostatics. PET-MAD's energies favour large dipoles more than r²SCAN's do, so it probably exaggerates differences between layers. The slab's free faces can set its gap. The melt's height is fixed by an assumed volume for each oxide, which the added thickness mostly repeats.", "note": "This is one small glass. Its step scatters from glass to glass by 0.6 to 1.2 V, depending on the layer, so only the mean of many is a prediction. A state's shares are as the DFT code divides it among the atoms, and another division would give other shares.", "zero_of_the_shifts": "The blank only adds HfO₂ to HfO₂, which should shift nothing, yet its vacuum step lies 0.26 ± 0.05 V from that of the stack with no layer, for an unknown cause. So the zero of these shifts is unsure by about that much, and those from the blank were mostly more negative than the measured ones.", "threshold_shift_of_all_cells_V": {"mean": -0.825, "standard_error": 0.069, "cells": 127, "mean_from_the_stack_with_no_layer": -0.556}, "r2SCAN": {"vacuum_step_hafnia_less_silica_eV": -0.708, "slab_gap_eV": 4.199, "highest_filled_state_shares": {"Si": 0.01, "O": 0.65, "Hf": 0.02, "Tl": 0.29, "La": 0.04}, "lowest_empty_state_shares": {"Si": 0.02, "O": 0.49, "Hf": 0.08, "Tl": 0.01, "La": 0.4}, "threshold_shift_V": -0.986, "largest_force_left_eV_per_angstrom": 0.105, "dopants": {"La": {"effective_coordination_number": 5.5, "oxygen_bond_angstrom": 2.431, "share_of_its_oxygens_on_Si": 0.39, "share_of_its_oxygens_on_Hf": 0.61}, "Tl": {"effective_coordination_number": 3.74, "oxygen_bond_angstrom": 2.628, "share_of_its_oxygens_on_Si": 0.67, "share_of_its_oxygens_on_Hf": 0.33}}, "Si_O_Si_bridges": 44, "oxygens_on_one_Si": 8, "O_O_bonds": 0}, "structure_from_the_learned_potentials": {"cell_angstrom": [10.5, 10.5, 29.0], "elements": "Si O O O O O Si O O O O O Si Si O Si O O O Si O O O Si O Si Si Si O O Si Si O Si Si Si O O O Si Si O Si O O Si O O O O O Si O Si O O O O Si O Si O Si O O O O O O O O O O O O O O O Hf Hf O O O O O Hf Hf Hf Hf O O O O O O O Hf O Hf Hf O Hf O Hf Hf O O O O O Hf O O O O O O Hf O O O Hf O O Hf Hf O Hf O O Hf O Hf Hf O Hf O O O O O O Hf Hf O Tl La O O O La O O O Tl La O O La O La La", "tags": "110111110011111110000100100001110110001000001000001010101010001011100111111222121221212111212211212222212221112112122112121111122212212211122211111111111111111111", "positions_angstrom": [[9.678, 2.678, 11.276], [1.823, 5.131, 12.753], [5.498, 1.942, 7.591], [5.683, 7.36, 11.418], [8.595, 1.557, 11.744], [3.617, 7.977, 9.832], [2.598, 6.86, 9.215], [2.071, 3.002, 14.267], [8.62, 5.064, 6.492], [3.021, 6.167, 7.798], [4.865, 1.721, 12.091], [9.163, 4.135, 10.83], [5.061, 8.466, 10.465], [8.428, 0.304, 12.79], [4.357, 5.222, 12.062], [9.439, 7.902, 12.755], [6.914, 5.144, 11.422], [2.45, 4.68, 5.588], [6.457, 4.384, 7.82], [3.416, 8.642, 6.052], [3.221, 0.674, 7.231], [8.184, 5.871, 9.118], [1.993, 8.897, 6.848], [6.089, 3.212, 6.769], [8.816, 9.332, 12.166], [8.752, 9.887, 7.114], [2.376, 6.126, 6.283], [6.188, 8.374, 7.603], [5.011, 3.895, 5.766], [3.77, 1.45, 9.673], [2.894, 4.85, 11.561], [5.266, 0.256, 12.712], [9.232, 0.253, 5.814], [8.329, 5.53, 10.728], [1.004, 3.918, 13.503], [0.744, 7.982, 7.375], [3.233, 3.182, 7.584], [9.786, 8.64, 7.286], [1.149, 7.575, 8.91], [7.53, 5.58, 7.607], [8.826, 3.444, 6.393], [0.48, 1.343, 7.431], [0.002, 1.269, 5.872], [3.533, 9.895, 5.022], [2.403, 5.709, 10.298], [3.462, 3.5, 5.985], [7.404, 2.807, 5.921], [4.726, 8.61, 6.986], [8.807, 0.345, 8.433], [3.287, 2.171, 5.078], [9.004, 6.737, 11.631], [3.953, 1.818, 8.133], [2.437, 0.823, 12.029], [2.821, 0.724, 5.625], [2.869, 3.301, 11.174], [9.991, 2.781, 5.465], [6.836, 0.229, 13.162], [9.069, 2.975, 7.935], [5.778, 5.972, 12.233], [6.768, 6.92, 7.185], [9.789, 1.638, 8.492], [0.836, 6.633, 6.445], [3.451, 1.797, 11.253], [7.237, 9.408, 6.94], [4.943, 9.753, 11.441], [10.365, 1.96, 9.964], [0.22, 2.916, 12.478], [3.229, 7.18, 5.371], [1.272, 0.677, 5.111], [10.463, 4.716, 14.453], [0.541, 8.044, 12.948], [6.061, 8.662, 9.196], [3.525, 5.392, 20.247], [0.891, 8.823, 19.817], [8.88, 1.832, 20.338], [10.007, 5.346, 23.929], [1.95, 5.352, 23.968], [7.518, 3.604, 22.16], [1.854, 2.085, 17.745], [0.802, 0.097, 23.549], [0.877, 5.421, 19.906], [10.045, 3.596, 21.971], [1.952, 8.846, 23.968], [6.036, 8.748, 20.127], [4.752, 5.358, 23.91], [10.454, 0.171, 19.882], [3.383, 8.851, 22.434], [10.255, 3.728, 19.832], [2.211, 5.467, 18.24], [6.089, 2.94, 18.642], [4.754, 1.857, 23.912], [3.5, 8.803, 20.301], [10.044, 7.098, 21.972], [4.793, 7.103, 21.951], [0.89, 2.066, 19.757], [7.871, 1.671, 16.621], [8.635, 5.354, 22.456], [4.036, 9.877, 17.94], [8.635, 1.854, 22.456], [0.803, 7.099, 23.55], [7.52, 7.106, 22.16], [6.043, 0.106, 23.543], [4.752, 8.855, 23.908], [2.19, 8.802, 18.09], [0.804, 3.598, 23.55], [2.264, 0.098, 22.15], [4.792, 3.601, 21.955], [3.283, 1.522, 16.372], [1.493, 9.074, 16.122], [6.302, 7.156, 18.162], [6.045, 3.605, 23.543], [0.714, 3.871, 17.833], [6.4, 0.28, 18.739], [7.192, 5.356, 23.973], [3.896, 1.746, 20.242], [2.267, 3.601, 22.153], [10.008, 8.854, 23.928], [7.496, 8.868, 18.742], [0.894, 7.097, 17.916], [1.954, 1.847, 23.968], [8.777, 7.204, 18.362], [6.045, 7.106, 23.54], [8.726, 3.658, 18.469], [3.276, 3.645, 18.273], [4.854, 7.06, 19.761], [7.586, 5.496, 18.616], [7.313, 9.253, 16.644], [3.384, 1.85, 22.436], [7.195, 1.857, 23.978], [7.517, 0.107, 22.162], [4.632, 3.64, 19.79], [7.192, 8.857, 23.974], [3.383, 5.353, 22.436], [4.698, 10.361, 19.827], [2.264, 7.101, 22.149], [8.635, 8.856, 22.454], [9.049, 0.016, 18.438], [8.843, 5.427, 20.302], [1.424, 0.186, 18.358], [4.791, 0.104, 21.955], [10.012, 1.848, 23.924], [10.043, 0.094, 21.969], [10.237, 7.162, 19.79], [7.721, 1.819, 18.624], [2.382, 5.557, 16.201], [4.115, 4.065, 15.406], [0.964, 6.922, 15.121], [8.863, 8.837, 20.348], [7.755, 5.21, 16.603], [4.48, 10.495, 14.118], [9.525, 10.196, 16.152], [0.466, 1.641, 16.296], [6.042, 6.208, 13.778], [3.492, 7.11, 18.254], [0.974, 9.68, 10.834], [7.0, 7.092, 15.596], [9.356, 0.58, 14.072], [5.993, 5.288, 19.838], [9.404, 3.495, 16.148], [8.928, 7.654, 14.316], [2.111, 0.723, 14.453], [5.421, 0.508, 16.379]]}, "structure_after_r2SCAN": {"cell_angstrom": [10.5, 10.5, 29.0], "elements": "Si O O O O O Si O O O O O Si Si O Si O O O Si O O O Si O Si Si Si O O Si Si O Si Si Si O O O Si Si O Si O O Si O O O O O Si O Si O O O O Si O Si O Si O O O O O O O O O O O O O O O Hf Hf O O O O O Hf Hf Hf Hf O O O O O O O Hf O Hf Hf O Hf O Hf Hf O O O O O Hf O O O O O O Hf O O O Hf O O Hf Hf O Hf O O Hf O Hf Hf O Hf O O O O O O Hf Hf O Tl La O O O La O O O Tl La O O La O La La", "tags": "110111110011111110000100100001110110001000001000001010101010001011100111111222121221212111212211212222212221112112122112121111122212212211122211111111111111111111", "positions_angstrom": [[9.578, 2.599, 11.228], [1.764, 4.912, 12.732], [5.498, 1.942, 7.591], [5.467, 7.23, 11.364], [8.443, 1.494, 11.604], [3.54, 7.973, 9.76], [2.544, 6.817, 9.212], [1.977, 2.66, 14.158], [8.62, 5.064, 6.492], [3.021, 6.167, 7.798], [4.657, 1.641, 12.125], [9.12, 4.08, 10.816], [4.992, 8.388, 10.395], [8.287, 0.249, 12.664], [4.298, 4.931, 11.857], [9.391, 7.877, 12.622], [6.854, 5.086, 11.292], [2.45, 4.68, 5.588], [6.457, 4.384, 7.82], [3.416, 8.642, 6.052], [3.221, 0.674, 7.231], [8.214, 5.854, 9.084], [1.993, 8.897, 6.848], [6.089, 3.212, 6.769], [8.65, 9.262, 12.054], [8.752, 9.887, 7.114], [2.376, 6.126, 6.283], [6.188, 8.374, 7.603], [5.011, 3.895, 5.766], [3.8, 1.402, 9.651], [2.779, 4.678, 11.47], [5.147, 0.149, 12.601], [9.232, 0.253, 5.814], [8.298, 5.473, 10.674], [0.951, 3.657, 13.463], [0.744, 7.982, 7.375], [3.233, 3.182, 7.584], [9.786, 8.64, 7.286], [1.098, 7.523, 8.899], [7.53, 5.58, 7.607], [8.826, 3.444, 6.393], [0.48, 1.343, 7.431], [0.002, 1.269, 5.872], [3.533, 9.895, 5.022], [2.313, 5.67, 10.295], [3.462, 3.5, 5.985], [7.404, 2.807, 5.921], [4.726, 8.61, 6.986], [8.807, 0.345, 8.433], [3.287, 2.171, 5.078], [8.958, 6.68, 11.558], [3.953, 1.818, 8.133], [2.303, 0.61, 11.832], [2.821, 0.724, 5.625], [2.636, 3.144, 11.051], [9.991, 2.781, 5.465], [6.706, 0.21, 13.082], [9.069, 2.975, 7.935], [5.638, 5.802, 12.085], [6.768, 6.92, 7.185], [9.789, 1.638, 8.492], [0.836, 6.633, 6.445], [3.304, 1.674, 11.188], [7.237, 9.408, 6.94], [4.938, 9.725, 11.278], [10.357, 1.938, 9.954], [0.108, 2.718, 12.437], [3.229, 7.18, 5.371], [1.272, 0.677, 5.111], [10.365, 4.429, 14.384], [0.486, 8.098, 12.744], [6.065, 8.57, 9.195], [3.3, 4.808, 19.901], [0.64, 8.254, 19.51], [8.687, 1.242, 20.008], [9.757, 4.756, 23.575], [1.7, 4.762, 23.614], [7.268, 3.014, 21.806], [1.718, 1.551, 17.507], [0.552, -0.494, 23.195], [0.655, 4.89, 19.582], [9.794, 3.005, 21.618], [1.701, 8.255, 23.614], [5.8, 8.156, 19.805], [4.502, 4.768, 23.556], [10.295, -0.359, 19.574], [3.132, 8.26, 22.08], [10.059, 3.194, 19.496], [2.012, 4.926, 17.918], [5.92, 2.368, 18.323], [4.503, 1.267, 23.558], [3.255, 8.245, 19.94], [9.794, 6.508, 21.618], [4.543, 6.512, 21.597], [0.694, 1.546, 19.478], [7.677, 1.071, 16.314], [8.385, 4.763, 22.102], [3.911, 9.278, 17.606], [8.384, 1.263, 22.102], [0.552, 6.508, 23.196], [7.27, 6.515, 21.806], [5.793, -0.484, 23.19], [4.502, 8.265, 23.554], [2.029, 8.261, 17.869], [0.554, 3.007, 23.197], [2.014, -0.492, 21.796], [4.542, 3.011, 21.601], [3.135, 0.998, 16.14], [1.367, 8.641, 15.886], [6.107, 6.557, 17.844], [5.794, 3.014, 23.189], [0.555, 3.334, 17.521], [6.242, -0.286, 18.501], [6.942, 4.765, 23.619], [3.666, 1.174, 19.863], [2.017, 3.011, 21.799], [9.757, 8.264, 23.574], [7.269, 8.282, 18.44], [0.713, 6.574, 17.576], [1.704, 1.257, 23.614], [8.558, 6.595, 17.957], [5.794, 6.515, 23.186], [8.562, 3.056, 18.114], [3.125, 3.132, 17.91], [4.652, 6.47, 19.428], [7.361, 4.859, 18.276], [7.106, 8.716, 16.362], [3.134, 1.26, 22.082], [6.945, 1.267, 23.624], [7.266, -0.483, 21.808], [4.434, 3.063, 19.448], [6.942, 8.266, 23.62], [3.132, 4.762, 22.082], [4.492, 9.788, 19.487], [2.014, 6.51, 21.795], [8.384, 8.266, 22.1], [8.91, -0.565, 18.119], [8.608, 4.841, 19.944], [1.387, -0.339, 18.206], [4.541, -0.487, 21.601], [9.762, 1.257, 23.57], [9.792, -0.496, 21.615], [9.995, 6.598, 19.422], [7.556, 1.242, 18.306], [2.31, 5.096, 15.899], [4.08, 3.588, 15.24], [1.001, 6.58, 14.856], [8.605, 8.202, 20.001], [7.535, 4.545, 16.272], [4.327, 10.146, 13.902], [9.317, 9.664, 15.827], [0.343, 1.06, 16.09], [5.835, 5.994, 13.64], [3.297, 6.56, 17.954], [0.747, 9.667, 10.602], [7.041, 6.563, 15.398], [9.246, 0.524, 13.92], [5.776, 4.698, 19.51], [9.244, 2.877, 15.788], [8.93, 7.557, 14.178], [1.934, 0.312, 14.259], [5.279, -0.014, 16.111]]}, "run_times": ["melt and quench of 2 cells with the learned potential PET-MAD, 64 runs (162 atoms): 4,202 to 8,250 s each on 4 vCPUs (AMD EPYC).", "r²SCAN relaxation, 127 runs (162 atoms): 141 to 1,299 s each on 16 vCPUs (AMD EPYC, Intel Xeon).", "HSE06 single point, 4 runs (162 atoms): 503 to 770 s each on 16 vCPUs (AMD EPYC, Intel Xeon)."]}